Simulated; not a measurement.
{"formula": "SrSi2O5", "space_group": "Cmce", "property": "pair of antisites", "of": {"defect": "Si and Sr on each other's sites", "ends_as": "another defect, in which an exchanged atom lies far from the site that it was given", "charge": 0}, "method": {"name": "r²SCAN supercell, relaxed in a fixed cell", "program": "dft", "known_error": "It wasn't checked against measurement; in our tests larger cells changed it by up to 0.52 eV, and may change it by more where the two atoms aren't neighbours or leave their sites."}, "notes": ["Two nearby atoms of unlike elements, from among Si and Sr, were exchanged in a supercell of 128 atoms that repeats every 10.5 Å, and all atoms were relaxed in the fixed cell.", "Only the neutral defect was calculated, though in a crystal with a gap a charged one may cost less.", "An element's sites are numbered in the order in which the structure lists them.", "The remaining notes are on the crystal's structure and ground state.", "The gap in r²SCAN is typically 20 to 30% too narrow, by our tests."], "caution": "Some of these results are doubtful; see the notes after them.", "values": {"energy_to_exchange_two_nearby_atoms_eV": 7.71}, "structure": {"cell": {"a": 5.242, "b": 9.29, "c": 13.467}, "sites": [["Sr", "8f", 0, 0.1591, 0.0836], ["Si", "8f", 0, 0.008, 0.6381], ["Si", "8f", 0, 0.1764, 0.8172], ["O", "8e", 0.25, 0.2515, 0.25], ["O", "8f", 0, 0.0144, 0.7569], ["O", "8f", 0, 0.1626, 0.3977], ["O", "16g", 0.2455, 0.0924, 0.9066]], "relaxed_in": "r²SCAN", "starting_structure": "a measured one from the Crystallography Open Database"}, "ground_state": {"method": "r²SCAN", "program": "dft", "energy_above_hull_meV_per_atom": 117, "magnetic_order": "none"}, "notes_on_the_results": {"notes": ["The cheapest pair is Si2–Sr (3.50 Å), whose exchange takes 7.71 eV.", "The exchanged Sr ends 0.9 Å and the exchanged Si ends 1.4 Å from the site that it was given, so the energy is that of what the swap turns into, and not of a plain pair of antisites. The distances that shorten by 0.4 Å or more, to under 3.6 Å, are 1 O–Si from 2.73 to 1.52 Å, 2 O–Si from 2.70 to 1.68 Å, 1 O–Si from 2.63 to 1.68 Å, 1 Si–Sr from 3.50 to 2.93 Å, 1 O–Sr from 3.30 to 2.62 Å, 1 O–Sr from 3.18 to 2.76 Å and 23 more, which may include new bonds. In all, 2 Si, 1 Sr and 2 O move by 0.6 to 2.3 Å.", "The crystal's gap in r²SCAN is 5.20 eV, and the swap leaves no level deep in it, and no free electrons or holes.", "A learned potential (PET-OMat) gave DFT its first guesses. It also pushed the atoms around this pair to look for other minima, and the lowest that it reached in that way led DFT to the form that counts. Also relaxed: Si1–Sr (3.13 Å), 0.59 eV higher; Si2–Sr (3.50 Å) from its first guess, 1.18 eV higher. Further pairs were relaxed only with that potential, which puts Si2–Sr (3.39 Å), Si2–Sr (3.32 Å) and Si2–Sr (3.59 Å) higher, though it can misrank them, but can't rule out Si1–Sr (3.18 Å).", "The remaining notes are on the crystal's structure and ground state.", "Learned potentials relaxed some other structures of this formula and put them higher, and DFT didn't calculate them, so one may still be lower."]}, "run_times": {"this_property": ["The learned potential PET-OMat, relaxations of a supercell with an antisite pair (128 atoms, 6 defect positions): 4.1 min on 16 vCPUs (AMD EPYC).", "r²SCAN relaxation in a fixed cell, 4 runs (128 atoms, 6 k-points): from 53 s to 68 s (both of those: 7 steps) on 16 vCPUs (AMD EPYC), summing to 4.0 min.", "r²SCAN single point, 7 runs (128 atoms): from 54 s to 82 s (both of those: 6 k-points, spin-polarised) on 16 vCPUs (AMD EPYC), summing to 7.5 min.", "r²SCAN single point, 2 runs (32 atoms): 15 s (24 k-points) and 25 s (72 k-points) on 4 vCPUs (AMD EPYC).", "Together these used 4.2 vCPU-hours.", "Its runs, timed or not, include those on the perfect crystal."]}}